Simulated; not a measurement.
{"formula": "CaLaNiZn", "space_group": "Amm2", "property": "Bader charges", "method": {"name": "r²SCAN, with Bader's analysis of the density", "program": "our DFT code", "known_error": "In our tests on over 100 crystals, our DFT code's and VASP's mean charges of an element differed by 0.01 e in the median, and by about 0.3 e at most, in perchlorates, where our DFT code's match a calculation with all the electrons."}, "notes": ["A Bader charge is not an oxidation state: in a salt it's usually smaller, and in an alloy it also counts how the atoms share the space.", "Our own script averages the atoms' charges, and gives any maximum of the density on a bond between two like atoms of a non-metal or metalloid to those atoms.", "Electrons between the atoms, as in an electride, count as an atom's unless the density has a maximum there."], "values": {"mean_charges_e": {"Ca": 1.29, "La": 1.1, "Ni": -1.31, "Zn": -1.08}, "mean_basin_volumes_Å3": {"Ca": 15.9, "La": 27.0, "Ni": 25.9, "Zn": 28.8}}, "structure": {"cell": {"a": 4.009, "b": 4.054, "c": 12.005}, "sites": [["Ca", "2a", 0, 0, 0], ["La", "2b", 0.5, 0, 0.2812], ["Ni", "2a", 0, 0, 0.7185], ["Zn", "2b", 0.5, 0, 0.5838]], "relaxed_in": "r²SCAN", "starting_structure": "a calculated one from the Alexandria database"}, "ground_state": {"method": "r²SCAN", "program": "our DFT code", "energy_above_hull_meV_per_atom": 41, "magnetic_order": "none"}, "run_times": {"this_property": ["Our DFT code, r²SCAN single point with Bader charges (4 atoms, 2,112 k-points): 61 s on 4 vCPUs (AMD EPYC)."]}}